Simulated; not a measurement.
{"formula": "BaLaNiSe3", "space_group": "Cmcm", "property": "band gap", "method": {"name": "HSE06, without phonons or spin–orbit coupling", "program": "dft", "known_error": "In our tests on 44 magnetic insulators of 3d metals, HSE06 missed the measured gap, mostly an edge of absorption, by 0.7 eV on average, and was usually too wide."}, "notes": ["Whether the gap is direct is judged in the zone of the magnetic cell, which is twice as large as the crystal's primitive cell and folds its bands.", "HSE06 can open a false gap in a magnetic chalcogenide, pnictide or intermetallic compound of V, Cr, Fe, Co or Ni that is really a metal, or make a real gap far too wide: in one of our tests three times the measured one.", "The remaining notes are on the crystal's structure and ground state.", "A non-collinear magnetic order, of which none was calculated, may be lower.", "r²SCAN's large moments can open a gap in a chalcogenide or pnictide of Fe, Co or Ni that is really a metal, as FeSe is, though a real gap may also be over twice as wide.", "r²SCAN+rVV10 can choose the wrong magnetic order, or give one to a crystal that really has none."], "caution": "The crystal's structure or ground state is in some doubt; see the notes after the results.", "values": {"band_gap_eV": 1.39, "gap_type": "indirect", "least_direct_gap_eV": 1.61}, "structure": {"cell": {"a": 4.309, "b": 13.432, "c": 11.303}, "sites": [["Ba", "4c", 0, 0.257, 0.25], ["La", "4a", 0, 0, 0], ["Ni", "4c", 0, 0.5351, 0.25], ["Se", "4c", 0, 0.9408, 0.25], ["Se", "8f", 0, 0.3587, 0.5739]], "relaxed_in": "r²SCAN+rVV10", "starting_structure": "a calculated one from the Alexandria database"}, "ground_state": {"method": "r²SCAN+rVV10", "program": "dft", "energy_above_hull_meV_per_atom": 73, "band_gap_eV": 0.42, "magnetic_order": "antiferromagnetic"}, "notes_on_the_results": {"notes": ["The remaining notes are on the crystal's structure and ground state.", "Against the structure on which the magnetic orders were first compared, the lowest one's relaxation strains the crystal by up to 2.7% and shifts atoms by up to 0.13 Å."]}, "run_times": {"this_property": ["HSE06 single point with band energies (24 atoms, 12 k-points, bands at 8 k-points, spin-polarised): 83 s on 32 vCPUs (AMD EPYC)."]}}